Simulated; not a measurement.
{"formula": "TiMnCoSn", "space_group": "F-43m", "property": "relaxed structure and formation energy", "method": {"name": "r²SCAN", "program": "dft", "known_error": "On magnetic metals in our tests, it missed measured formation enthalpies by 0.08 eV per atom and volumes by 2% on average. Its competing phases and elements may have used any of our builds. Put on one zero, their energies agreed within 0.13 meV per atom in nine of ten, but about one magnetic run in fifty ended in another state."}, "notes": ["A learned potential took the relaxation's first steps, and DFT finished it. No distortion of lower symmetry was looked for, except any that an order of spins or orbitals brings, so the crystal may be unstable against one.", "The values with spin–orbit coupling rest on a further run, with no atom moved and the spins started along c. All the others leave it out.", "The hull is built from a list of measured and predicted phases of these elements, in the same method. Most of those were relaxed by a learned potential and then loosely by DFT, which in a few left the potential's cell as it was.", "In our tests the cohesive energies of 22 transition metals missed by 0.4 eV per atom on average, and a compound carries its elements' errors in proportion.", "The states at the Fermi level are averaged over about 0.1 eV.", "Our list of phases has no other structure of this formula, so none was compared.", "r²SCAN puts the magnetic metals Cr, Fe and Co too low in energy beside many of their compounds, so one that has been made can seem unstable, most of all where that element is among its competing phases. In our tests, the formation energies of CoSb, Co₂P, Zr₂Co, HfCo₂, FeGe, FeSi and Cr₃Si lay about 0.1 to 0.2 eV per atom above measured ones, but those of Pt's alloys with Cr or Fe (CrPt₃, FePt, FePt₃ and Fe₃Pt) lay about as far below. r²SCAN puts grey tin, the reference for Sn, about 0.1 eV per atom too far below white tin, the metal (against the real difference in Mehl et al., arXiv:2010.07168). So a metal's formation energy can be about 0.1 eV too high for each Sn atom, as our fit to measured intermetallics also finds, with a wide scatter. That changes its energy above the hull only where elemental Sn is a competing phase.", "r²SCAN can give a metal moments that are too large, or that the real one lacks, and can choose the wrong order."], "structure": {"cell": {"a": 6.228}, "sites": [["Ti", "4a", 0, 0, 0], ["Mn", "4c", 0.25, 0.25, 0.25], ["Co", "4d", 0.75, 0.75, 0.75], ["Sn", "4b", 0.5, 0.5, 0.5]], "relaxed_in": "r²SCAN", "before_relaxation": {"source": "a calculated one from the Open Quantum Materials Database", "space_group": "F-43m", "cell": {"a": 6.053}, "sites": [["Ti", "4a", 0, 0, 0], ["Mn", "4c", 0.25, 0.25, 0.25], ["Co", "4d", 0.75, 0.75, 0.75], ["Sn", "4b", 0.5, 0.5, 0.5]]}}, "values": {"formation_energy_eV_per_atom": -0.177, "energy_above_hull_meV_per_atom": 139, "cohesive_energy_eV_per_atom": 4.15, "band_gap_eV": 0.0, "states_at_fermi_level_per_eV_per_atom": 1.06, "unenhanced_sommerfeld_coefficient_mJ_per_K2_per_mol_of_atoms": 2.49, "density_g_per_cm3": 7.71, "volume_Å3_per_atom": 15.1, "magnetic_order": "ferrimagnetic", "kind_of_order_is_decided_in_this_method": true, "net_moment_μB_per_formula_unit": 3.97, "formation_energy_with_spin_orbit_eV_per_atom": -0.176, "band_gap_with_spin_orbit_eV": 0.0, "states_at_fermi_level_with_spin_orbit_per_eV_per_atom": 1.03, "dimensions_of_bonding": 3, "is_polar": false, "nearest_neighbours_Å": {"Mn–Sn": 2.7, "Ti–Co": 2.7, "Ti–Mn": 2.7}, "neighbours": {"Ti": "4 Mn at 2.70 Å, 4 Co at 2.70 Å and 6 Sn at 3.11 Å", "Mn": "4 Ti at 2.70 Å, 4 Sn at 2.70 Å and 6 Co at 3.11 Å", "Co": "4 Ti at 2.70 Å, 4 Sn at 2.70 Å and 6 Mn at 3.11 Å", "Sn": "4 Mn at 2.70 Å, 4 Co at 2.70 Å and 6 Ti at 3.11 Å"}, "lowest_mixture_of_other_formulas": [{"formula": "Mn2Co", "space_group": "I4/mmm", "share_of_atoms": 0.375, "formation_energy_eV_per_atom": -0.227, "structure_is_from": "our own calculations"}, {"formula": "Ti6Sn5", "space_group": "P6_3/mmc", "share_of_atoms": 0.258, "formation_energy_eV_per_atom": -0.397, "structure_is_from": "the Materials Project"}, {"formula": "Co2TiSn", "space_group": "Fm-3m", "share_of_atoms": 0.25, "formation_energy_eV_per_atom": -0.373, "structure_is_from": "the Materials Project"}, {"formula": "Ti2Sn3", "space_group": "Cmce", "share_of_atoms": 0.117, "formation_energy_eV_per_atom": -0.303, "structure_is_from": "the Materials Project"}], "energy_above_that_mixture_meV_per_atom": 139}, "notes_on_the_results": {"notes": ["The formation energy is relative to ω-Ti (lower in r²SCAN than its usual form), antiferromagnetic δ-Mn (lower in r²SCAN than its usual form), ferromagnetic fcc Co (lower in r²SCAN than its usual form) and grey Sn."]}, "run_times": {"relaxation_and_ground_state": ["The learned potential PET-OMat, first guess at the structure, which DFT may not use (4 atoms): 15 s on 4 vCPUs (AMD EPYC).", "r²SCAN single point, 2 runs (4 atoms, spin-polarised): 10 s (6×6×6 k-mesh) and 13 s (8×8×8 k-mesh, light settings) on 4 vCPUs (AMD EPYC).", "r²SCAN relaxation (4 atoms, 9×9×9 k-mesh, spin-polarised, 5 steps): 13 s on 4 vCPUs (AMD EPYC).", "r²SCAN relaxation, 6 runs (spin-polarised): from 12 s (4 atoms, 15×15×15 k-mesh, 4 steps) to 58 s (16 atoms, 144 k-points, 7 steps) on 16 vCPUs (AMD EPYC), summing to 2.4 min.", "r²SCAN single point, 12 runs (spin-polarised): from 6 s (4 atoms, 8×8×8 k-mesh, light settings) to 43 s (8 atoms, 720 k-points) on 4 vCPUs (AMD EPYC), summing to 4.7 min.", "r²SCAN single point (16 atoms, 384 k-points, spin-polarised): 32 s on 16 vCPUs (AMD EPYC).", "r²SCAN single point with band energies (4 atoms, 15×15×15 k-mesh, bands at 132 k-points, spin-polarised): 28 s on 4 vCPUs (AMD EPYC).", "r²SCAN single point with density of states (4 atoms, 13×13×13 k-mesh, spin-polarised): 22 s on 4 vCPUs (AMD EPYC).", "r²SCAN+SOC single point with density of states (4 atoms, 13×13×13 k-mesh): 32 s on 16 vCPUs (AMD EPYC).", "Together these used 81 vCPU-minutes."]}}